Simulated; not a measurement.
{"material": "amorphous Sm₀.₉Ti₀.₁O₁.₅₅ on Si", "family": "amorphous insulators on silicon, germanium and other cubic channels", "design": {"channel": "Si", "host": "Sm", "guest": "Ti", "share": 0.1, "nitrogen": 0}, "what": "one periodic stack of amorphous Sm₀.₉Ti₀.₁O₁.₅₅ and Si(001), with two interfaces", "formula": "Sm36Ti4O78Si88", "method": "A stack is periodic, with two abrupt interfaces on Si(001), and has no native oxide, interlayer, hydrogen or fixed charge. The insulator has just enough extra anions to take the electrons of the faces' cut bonds. The insulator was melted and quenched between the faces by the learned potential PET-MAD, with every mass set to 25 u, under restraints that keep the channel whole, its back bonds free of anions, the anions apart and the film unpolarised. Then r²SCAN relaxed it for up to about eight steps at one k-point, with the channel's inner planes held, and lined up the two sides by the potentials at their atoms. The insulator's edges are medians over 6 cells of the glass alone, which PET-MAD quenched and r²SCAN relaxed. They are from PBE0 with 1/ε∞ of exact exchange, in one snapshot of PET-MAD's zero-point and 300 K vibrations. The channel's edges are HSE06's at r²SCAN's lattice, with the valence edge raised as spin–orbit coupling raises r²SCAN's. The code is our DFT code, but for the channel's lattice and spin–orbit shift and the glass's ε∞, which are VASP's.", "check_against_measurements": {"summary": "This method failed its check, against internal photoemission from one group on 12 channels and photoemission from seven groups on silicon. Between channels, a change in the insulator's conduction edge over the channel's valence edge was 0.68 eV off (root mean square), where 0.5 was allowed and predicting no change gives 0.70. A change of insulator was 0.69 eV off for electrons, against 0.64, and 0.87 for holes, against 0.92. Without silica, both were about twice as far off as predicting no change. Against internal photoemission, the conduction edges of insulators other than silica lay 0.5 eV too low on silicon, on average, and 0.5 eV too high on germanium. Barriers for holes were 0.7 eV too high on average, and Al₂O₃'s and HfO₂'s on silicon 0.9 to 2.3 eV too high. Nine of the alloy channels weren't compared, SiGe among them. The channel's gap, which the barrier for electrons subtracts, is unchecked, as are the density, the permittivity and the bonds.", "properties": {}}, "known_limit": "Where our DFT code holds a lanthanide's 4f shell in the core, it uses pslibrary's PAW files with an added f projector. That projector was set by agreement with VASP, so a repeat in VASP isn't wholly independent.", "caveats": ["The potential feels no long-range field, and it sets where the ions near the interface end up, and so the interface's dipole. Melting eight pairs again in r²SCAN moved their mean barriers by up to 0.7 eV, and the standard errors leave that out.", "A stack has a gap if r²SCAN gives it over 0.3 eV at its one k-point. The others are averaged in, and the mean is unsound if they are the majority.", "The learned potential treated Sm as Y. DFT has Sm with its 4f shell in the core, so the edges leave out any 4f levels.", "By our own rule, a cell is partly crystallised if its cations' strongest Bragg peak is over half a perfect crystal's. Glassy ones have 0.15 to 0.4 of it, and some lie between.", "The hybrid's gaps of these glasses can miss those of real films by about 2 eV either way. Silica's is 9.9 eV against a measured 8.9 (Afanas'ev and Stesmans, 2000)."], "this_stack": {"electron_barrier_ev": 1.767, "hole_barrier_ev": 2.529, "r2scan_gap_at_one_k_point_ev": 1.216}, "mean_of_all_stacks": {"electron_barrier_ev": 1.658, "hole_barrier_ev": 2.634, "percent_with_a_gap": 100.0}, "partly_crystallised": false, "strongest_bragg_peak_of_the_cations": 0.241, "mean_atom_of_the_channel_faces": {"bonds_to_insulator_anions": 2.0, "bonds_to_insulator_cations": 0.0, "bonds_along_the_face": 0.0, "share_with_under_four_bonds": 0.0}, "largest_force_left_ev_angstrom": 0.26, "quench_ps": 14.1, "structure_from_learned_potential": {"lattice_angstrom": [[10.88, 0.0, 0.0], [0.0, 10.88, 0.0], [0.0, 0.0, 29.815]], "sites_fractional": [["Si", 0.9864, 0.9684, 0.4557], ["Si", 0.2678, 0.2623, 0.4614], ["Si", 0.0098, 0.5129, 0.455], ["Si", 0.2183, 0.7228, 0.4578], ["Si", 0.5181, 0.9986, 0.4535], ["Si", 0.7159, 0.2272, 0.4625], ["Si", 0.4793, 0.4697, 0.4546], ["Si", 0.7828, 0.7536, 0.4596], ["Si", 0.1281, 0.3706, 0.4135], ["Si", 0.3745, 0.1205, 0.4131], ["Si", 0.1251, 0.8674, 0.4086], ["Si", 0.3701, 0.6195, 0.4137], ["Si", 0.6193, 0.3617, 0.41], ["Si", 0.8707, 0.1224, 0.4172], ["Si", 0.6363, 0.8628, 0.4124], ["Si", 0.8733, 0.6177, 0.4082], ["Si", 0.997, 0.2468, 0.3685], ["Si", 0.2495, 0.9991, 0.3658], ["Si", 0.9974, 0.7459, 0.3634], ["Si", 0.2478, 0.4976, 0.3656], ["Si", 0.4941, 0.2433, 0.3641], ["Si", 0.7515, 0.9992, 0.3666], ["Si", 0.4987, 0.7464, 0.3674], ["Si", 0.7441, 0.4935, 0.3653], ["Si", 0.125, 0.125, 0.3193], ["Si", 0.375, 0.375, 0.3193], ["Si", 0.125, 0.625, 0.3193], ["Si", 0.375, 0.875, 0.3193], ["Si", 0.625, 0.125, 0.3193], ["Si", 0.875, 0.375, 0.3193], ["Si", 0.625, 0.625, 0.3193], ["Si", 0.875, 0.875, 0.3193], ["Si", 0.0, 0.0, 0.2737], ["Si", 0.25, 0.25, 0.2737], ["Si", 0.0, 0.5, 0.2737], ["Si", 0.25, 0.75, 0.2737], ["Si", 0.5, 0.0, 0.2737], ["Si", 0.75, 0.25, 0.2737], ["Si", 0.5, 0.5, 0.2737], ["Si", 0.75, 0.75, 0.2737], ["Si", 0.125, 0.375, 0.2281], ["Si", 0.375, 0.125, 0.2281], ["Si", 0.125, 0.875, 0.2281], ["Si", 0.375, 0.625, 0.2281], ["Si", 0.625, 0.375, 0.2281], ["Si", 0.875, 0.125, 0.2281], ["Si", 0.625, 0.875, 0.2281], ["Si", 0.875, 0.625, 0.2281], ["Si", 0.0, 0.25, 0.1825], ["Si", 0.25, 0.0, 0.1825], ["Si", 0.0, 0.75, 0.1825], ["Si", 0.25, 0.5, 0.1825], ["Si", 0.5, 0.25, 0.1825], ["Si", 0.75, 0.0, 0.1825], ["Si", 0.5, 0.75, 0.1825], ["Si", 0.75, 0.5, 0.1825], ["Si", 0.125, 0.125, 0.1368], ["Si", 0.375, 0.375, 0.1368], ["Si", 0.125, 0.625, 0.1368], ["Si", 0.375, 0.875, 0.1368], ["Si", 0.625, 0.125, 0.1368], ["Si", 0.875, 0.375, 0.1368], ["Si", 0.625, 0.625, 0.1368], ["Si", 0.875, 0.875, 0.1368], ["Si", 0.9986, 0.0046, 0.089], ["Si", 0.2496, 0.2522, 0.0896], ["Si", 0.9972, 0.5041, 0.0906], ["Si", 0.2546, 0.7482, 0.0923], ["Si", 0.5009, 0.9996, 0.0914], ["Si", 0.7525, 0.2465, 0.0901], ["Si", 0.4996, 0.5005, 0.0887], ["Si", 0.7476, 0.7526, 0.0899], ["Si", 0.1268, 0.3833, 0.0444], ["Si", 0.3802, 0.1265, 0.0457], ["Si", 0.1389, 0.8825, 0.0487], ["Si", 0.3731, 0.6281, 0.0423], ["Si", 0.6303, 0.3739, 0.0445], ["Si", 0.8727, 0.1245, 0.0391], ["Si", 0.6247, 0.8793, 0.0433], ["Si", 0.8712, 0.6302, 0.0437], ["Si", 0.9834, 0.2807, 0.9995], ["Si", 0.28, 0.984, 0.9992], ["Si", 0.0238, 0.748, 0.0069], ["Si", 0.2206, 0.532, 0.9948], ["Si", 0.5207, 0.2318, 0.9999], ["Si", 0.7213, 0.0178, 0.9921], ["Si", 0.4828, 0.7727, 0.9981], ["Si", 0.7675, 0.4816, 0.997], ["O", 0.9501, 0.4605, 0.5014], ["O", 0.7374, 0.2967, 0.5093], ["O", 0.5729, 0.9942, 0.8577], ["Sm", 0.7227, 0.7896, 0.7179], ["O", 0.3798, 0.7874, 0.8699], ["Sm", 0.0895, 0.0911, 0.9052], ["O", 0.7635, 0.8932, 0.6513], ["O", 0.9092, 0.5777, 0.8915], ["Sm", 0.7444, 0.1151, 0.8849], ["O", 0.4593, 0.2548, 0.564], ["O", 0.2517, 0.5039, 0.9424], ["O", 0.7927, 0.4714, 0.8093], ["Sm", 0.563, 0.1006, 0.7878], ["O", 0.7519, 0.9632, 0.9427], ["Sm", 0.0461, 0.376, 0.5601], ["O", 0.3694, 0.3741, 0.4764], ["Sm", 0.4121, 0.6091, 0.9058], ["O", 0.5682, 0.8153, 0.7696], ["Sm", 0.4102, 0.7461, 0.727], ["O", 0.7467, 0.6496, 0.6061], ["Sm", 0.5437, 0.0866, 0.5483], ["O", 0.6425, 0.3735, 0.6772], ["O", 0.7899, 0.1057, 0.8076], ["O", 0.3761, 0.1067, 0.7572], ["O", 0.1005, 0.1541, 0.5874], ["O", 0.9871, 0.8327, 0.9649], ["O", 0.1177, 0.9913, 0.6842], ["Sm", 0.5906, 0.791, 0.8381], ["O", 0.5661, 0.3005, 0.7716], ["O", 0.4673, 0.9363, 0.4993], ["O", 0.0328, 0.7928, 0.8537], ["O", 0.0545, 0.46, 0.817], ["O", 0.8745, 0.8631, 0.5708], ["O", 0.796, 0.6042, 0.7069], ["Sm", 0.7126, 0.2832, 0.6194], ["Sm", 0.2307, 0.5498, 0.6344], ["Sm", 0.9739, 0.968, 0.628], ["O", 0.1071, 0.2464, 0.8606], ["O", 0.9059, 0.1447, 0.6616], ["O", 0.3004, 0.3678, 0.7684], ["Sm", 0.9319, 0.2922, 0.8087], ["O", 0.8658, 0.3026, 0.8808], ["Sm", 0.9275, 0.9383, 0.8132], ["O", 0.2423, 0.0359, 0.9496], ["O", 0.0765, 0.4534, 0.6824], ["O", 0.3866, 0.8846, 0.9805], ["Sm", 0.931, 0.6213, 0.8192], ["Sm", 0.8282, 0.0958, 0.7269], ["O", 0.3229, 0.635, 0.7905], ["Sm", 0.7423, 0.4976, 0.536], ["Ti", 0.2742, 0.0246, 0.7106], ["Sm", 0.4562, 0.4801, 0.7987], ["O", 0.6158, 0.1103, 0.4746], ["O", 0.6216, 0.1308, 0.9785], ["Sm", 0.0414, 0.408, 0.8997], ["Sm", 0.5617, 0.5552, 0.6516], ["O", 0.6103, 0.4476, 0.5881], ["O", 0.2444, 0.8896, 0.7542], ["Sm", 0.3803, 0.8242, 0.5604], ["Sm", 0.2364, 0.1905, 0.8061], ["O", 0.8956, 0.9036, 0.7413], ["Sm", 0.7177, 0.436, 0.7409], ["Sm", 0.4393, 0.3009, 0.7085], ["O", 0.0495, 0.2471, 0.952], ["Sm", 0.0524, 0.2512, 0.6962], ["Ti", 0.4534, 0.2912, 0.8944], ["Sm", 0.1742, 0.5247, 0.7539], ["O", 0.0586, 0.9999, 0.5016], ["O", 0.6741, 0.099, 0.6005], ["O", 0.8846, 0.3889, 0.9831], ["O", 0.3867, 0.1679, 0.8623], ["O", 0.8724, 0.4021, 0.5964], ["O", 0.2385, 0.6595, 0.6979], ["O", 0.7574, 0.6846, 0.5064], ["O", 0.4774, 0.1674, 0.6555], ["O", 0.2449, 0.7726, 0.5082], ["Sm", 0.3815, 0.9788, 0.8939], ["O", 0.5245, 0.7118, 0.9515], ["O", 0.5466, 0.5165, 0.5001], ["O", 0.5602, 0.7532, 0.676], ["O", 0.06, 0.5838, 0.5847], ["O", 0.3908, 0.4266, 0.8697], ["O", 0.7929, 0.7955, 0.8358], ["O", 0.8693, 0.2984, 0.7373], ["O", 0.6144, 0.2819, 0.8812], ["O", 0.2471, 0.1968, 0.6865], ["O", 0.1008, 0.6288, 0.4725], ["O", 0.9914, 0.7628, 0.651], ["Ti", 0.7323, 0.8151, 0.5975], ["O", 0.5688, 0.5914, 0.8561], ["Sm", 0.0847, 0.805, 0.7121], ["Sm", 0.0358, 0.7553, 0.5444], ["O", 0.0681, 0.6931, 0.7725], ["O", 0.4457, 0.2835, 0.9564], ["O", 0.2141, 0.9957, 0.8518], ["O", 0.3333, 0.0354, 0.569], ["O", 0.1124, 0.6357, 0.9894], ["Sm", 0.427, 0.4463, 0.5564], ["Sm", 0.7295, 0.4611, 0.882], ["Sm", 0.9166, 0.5757, 0.6448], ["O", 0.2053, 0.2048, 0.506], ["O", 0.6437, 0.0355, 0.7236], ["O", 0.3764, 0.9293, 0.68], ["O", 0.5706, 0.8765, 0.5843], ["O", 0.3896, 0.431, 0.6526], ["O", 0.2336, 0.3912, 0.5832], ["Sm", 0.2158, 0.7978, 0.8205], ["O", 0.5222, 0.5428, 0.7325], ["O", 0.3821, 0.6374, 0.5917], ["Ti", 0.1692, 0.0533, 0.5471], ["O", 0.9206, 0.0096, 0.8822], ["Sm", 0.3169, 0.2172, 0.6139], ["Sm", 0.8871, 0.7996, 0.907], ["Sm", 0.5657, 0.9908, 0.6557], ["O", 0.6983, 0.5154, 0.9516], ["O", 0.1328, 0.9018, 0.5782], ["O", 0.0607, 0.1633, 0.7675], ["O", 0.8943, 0.8537, 0.4715]]}, "structure_after_r2scan": {"lattice_angstrom": [[10.88, 0.0, 0.0], [0.0, 10.88, 0.0], [0.0, 0.0, 29.815]], "sites_fractional": [["Si", 0.9873, 0.9716, 0.4536], ["Si", 0.2672, 0.2631, 0.4597], ["Si", 0.0089, 0.5068, 0.4509], ["Si", 0.2142, 0.7178, 0.4551], ["Si", 0.5148, 0.991, 0.4489], ["Si", 0.7141, 0.2208, 0.4588], ["Si", 0.4819, 0.4708, 0.4502], ["Si", 0.788, 0.7545, 0.4574], ["Si", 0.1295, 0.3675, 0.411], ["Si", 0.3711, 0.1177, 0.4123], ["Si", 0.125, 0.8671, 0.4078], ["Si", 0.3694, 0.6198, 0.4116], ["Si", 0.6211, 0.3603, 0.4078], ["Si", 0.8716, 0.122, 0.4151], ["Si", 0.6377, 0.858, 0.4103], ["Si", 0.8738, 0.6166, 0.4063], ["Si", 0.9969, 0.2458, 0.3668], ["Si", 0.2481, 0.9978, 0.3647], ["Si", 0.9977, 0.7463, 0.3626], ["Si", 0.2476, 0.4968, 0.3643], ["Si", 0.4923, 0.2414, 0.3635], ["Si", 0.7512, 0.9979, 0.3655], ["Si", 0.4986, 0.7453, 0.3659], ["Si", 0.7437, 0.4934, 0.364], ["Si", 0.125, 0.125, 0.3193], ["Si", 0.375, 0.375, 0.3193], ["Si", 0.125, 0.625, 0.3193], ["Si", 0.375, 0.875, 0.3193], ["Si", 0.625, 0.125, 0.3193], ["Si", 0.875, 0.375, 0.3193], ["Si", 0.625, 0.625, 0.3193], ["Si", 0.875, 0.875, 0.3193], ["Si", 0.0, 0.0, 0.2737], ["Si", 0.25, 0.25, 0.2737], ["Si", 0.0, 0.5, 0.2737], ["Si", 0.25, 0.75, 0.2737], ["Si", 0.5, 0.0, 0.2737], ["Si", 0.75, 0.25, 0.2737], ["Si", 0.5, 0.5, 0.2737], ["Si", 0.75, 0.75, 0.2737], ["Si", 0.125, 0.375, 0.2281], ["Si", 0.375, 0.125, 0.2281], ["Si", 0.125, 0.875, 0.2281], ["Si", 0.375, 0.625, 0.2281], ["Si", 0.625, 0.375, 0.2281], ["Si", 0.875, 0.125, 0.2281], ["Si", 0.625, 0.875, 0.2281], ["Si", 0.875, 0.625, 0.2281], ["Si", 0.0, 0.25, 0.1825], ["Si", 0.25, 0.0, 0.1825], ["Si", 0.0, 0.75, 0.1825], ["Si", 0.25, 0.5, 0.1825], ["Si", 0.5, 0.25, 0.1825], ["Si", 0.75, 0.0, 0.1825], ["Si", 0.5, 0.75, 0.1825], ["Si", 0.75, 0.5, 0.1825], ["Si", 0.125, 0.125, 0.1368], ["Si", 0.375, 0.375, 0.1368], ["Si", 0.125, 0.625, 0.1368], ["Si", 0.375, 0.875, 0.1368], ["Si", 0.625, 0.125, 0.1368], ["Si", 0.875, 0.375, 0.1368], ["Si", 0.625, 0.625, 0.1368], ["Si", 0.875, 0.875, 0.1368], ["Si", 0.9954, 0.0074, 0.0905], ["Si", 0.2447, 0.2568, 0.0906], ["Si", 0.992, 0.5101, 0.0911], ["Si", 0.2555, 0.7476, 0.0929], ["Si", 0.4961, 0.0051, 0.0932], ["Si", 0.7534, 0.2467, 0.0913], ["Si", 0.4975, 0.5017, 0.0905], ["Si", 0.7478, 0.7532, 0.0909], ["Si", 0.1192, 0.3888, 0.0463], ["Si", 0.3772, 0.1343, 0.0474], ["Si", 0.1348, 0.8837, 0.0527], ["Si", 0.3783, 0.6295, 0.0425], ["Si", 0.6271, 0.3744, 0.0488], ["Si", 0.8742, 0.1293, 0.0395], ["Si", 0.624, 0.8854, 0.0483], ["Si", 0.8695, 0.6372, 0.0419], ["Si", 0.9739, 0.295, 0.9996], ["Si", 0.2731, 0.9878, 0.0059], ["Si", 0.0288, 0.7562, 0.0062], ["Si", 0.2188, 0.5345, 0.9997], ["Si", 0.5229, 0.2357, 0.0025], ["Si", 0.7193, 0.0194, 0.9975], ["Si", 0.488, 0.7849, 0.0013], ["Si", 0.7522, 0.4868, 0.0009], ["O", 0.9475, 0.45, 0.4961], ["O", 0.7278, 0.2765, 0.5085], ["O", 0.5602, 0.9636, 0.8626], ["Sm", 0.7137, 0.7678, 0.7287], ["O", 0.3786, 0.7454, 0.8781], ["Sm", 0.0668, 0.0852, 0.9155], ["O", 0.7719, 0.8668, 0.6503], ["O", 0.9221, 0.5508, 0.896], ["Sm", 0.7293, 0.0856, 0.8877], ["O", 0.4761, 0.2417, 0.565], ["O", 0.2563, 0.496, 0.9487], ["O", 0.7995, 0.4364, 0.8169], ["Sm", 0.5685, 0.0572, 0.7878], ["O", 0.7511, 0.9529, 0.9509], ["Sm", 0.0538, 0.3569, 0.555], ["O", 0.3734, 0.3733, 0.4723], ["Sm", 0.4516, 0.5754, 0.9241], ["O", 0.5441, 0.8439, 0.7755], ["Sm", 0.4018, 0.7416, 0.7295], ["O", 0.7479, 0.6405, 0.5995], ["Sm", 0.5635, 0.0743, 0.5434], ["O", 0.7124, 0.4321, 0.6684], ["O", 0.7823, 0.0833, 0.809], ["O", 0.3729, 0.087, 0.7559], ["O", 0.1004, 0.1433, 0.5889], ["O", 0.0027, 0.8441, 0.964], ["O", 0.0887, 0.9862, 0.6885], ["Sm", 0.5801, 0.7601, 0.8408], ["O", 0.5764, 0.2949, 0.7658], ["O", 0.4698, 0.9259, 0.4949], ["O", 0.0334, 0.761, 0.8597], ["O", 0.0663, 0.4467, 0.8207], ["O", 0.8689, 0.8635, 0.5658], ["O", 0.8553, 0.6107, 0.7217], ["Sm", 0.7039, 0.2712, 0.6182], ["Sm", 0.2246, 0.5485, 0.6341], ["Sm", 0.9646, 0.9664, 0.6236], ["O", 0.1102, 0.2322, 0.8659], ["O", 0.8832, 0.143, 0.658], ["O", 0.304, 0.3435, 0.7756], ["Sm", 0.9365, 0.2663, 0.8172], ["O", 0.8558, 0.2498, 0.888], ["Sm", 0.9569, 0.9277, 0.8167], ["O", 0.2318, 0.0355, 0.9568], ["O", 0.0741, 0.4466, 0.6777], ["O", 0.3795, 0.8879, 0.988], ["Sm", 0.925, 0.6069, 0.8183], ["Sm", 0.8517, 0.0732, 0.7303], ["O", 0.3368, 0.6133, 0.7889], ["Sm", 0.746, 0.4898, 0.5325], ["Ti", 0.2567, 0.0085, 0.7122], ["Sm", 0.4739, 0.4584, 0.8059], ["O", 0.6153, 0.1022, 0.467], ["O", 0.619, 0.1304, 0.9812], ["Sm", 0.1001, 0.4212, 0.8979], ["Sm", 0.5577, 0.5612, 0.6441], ["O", 0.6037, 0.4413, 0.584], ["O", 0.2346, 0.8765, 0.7547], ["Sm", 0.3775, 0.8176, 0.5578], ["Sm", 0.2368, 0.1501, 0.8134], ["O", 0.8925, 0.8741, 0.747], ["Sm", 0.737, 0.4301, 0.7429], ["Sm", 0.424, 0.2774, 0.7147], ["O", 0.0513, 0.2685, 0.9542], ["Sm", 0.0444, 0.2474, 0.684], ["Ti", 0.443, 0.2752, 0.8974], ["Sm", 0.1788, 0.5025, 0.7552], ["O", 0.0564, 0.0162, 0.4988], ["O", 0.6901, 0.0721, 0.5987], ["O", 0.8606, 0.3884, 0.9835], ["O", 0.3745, 0.1402, 0.8745], ["O", 0.8732, 0.3824, 0.5909], ["O", 0.2321, 0.6521, 0.6995], ["O", 0.769, 0.6856, 0.5047], ["O", 0.5081, 0.1756, 0.6557], ["O", 0.2394, 0.7647, 0.5058], ["Sm", 0.3776, 0.9429, 0.9048], ["O", 0.5355, 0.7506, 0.9517], ["O", 0.5496, 0.519, 0.4953], ["O", 0.5567, 0.7532, 0.6776], ["O", 0.0627, 0.5577, 0.5793], ["O", 0.3676, 0.4078, 0.8745], ["O", 0.7859, 0.7692, 0.8385], ["O", 0.9034, 0.2834, 0.7396], ["O", 0.5962, 0.2687, 0.8762], ["O", 0.243, 0.1795, 0.6874], ["O", 0.0997, 0.621, 0.4694], ["O", 0.0061, 0.7419, 0.6392], ["Ti", 0.7347, 0.807, 0.5946], ["O", 0.5777, 0.556, 0.8657], ["Sm", 0.0605, 0.7796, 0.7113], ["Sm", 0.0265, 0.7363, 0.5449], ["O", 0.0812, 0.6768, 0.7771], ["O", 0.4593, 0.3033, 0.9594], ["O", 0.2044, 0.9669, 0.8583], ["O", 0.3338, 0.0305, 0.5641], ["O", 0.1166, 0.6418, 0.99], ["Sm", 0.4223, 0.4344, 0.5505], ["Sm", 0.7477, 0.4272, 0.8915], ["Sm", 0.9023, 0.5513, 0.6449], ["O", 0.2059, 0.2193, 0.5067], ["O", 0.6615, 0.009, 0.723], ["O", 0.36, 0.9344, 0.6755], ["O", 0.5723, 0.8624, 0.5825], ["O", 0.3954, 0.4435, 0.6677], ["O", 0.2435, 0.3726, 0.5891], ["Sm", 0.2195, 0.7686, 0.8261], ["O", 0.5855, 0.5825, 0.7536], ["O", 0.3883, 0.6239, 0.5903], ["Ti", 0.1671, 0.0456, 0.546], ["O", 0.911, 0.9801, 0.8859], ["Sm", 0.3272, 0.1943, 0.6141], ["Sm", 0.8803, 0.7746, 0.9113], ["Sm", 0.5735, 0.9756, 0.6562], ["O", 0.6694, 0.5211, 0.9573], ["O", 0.134, 0.8972, 0.5739], ["O", 0.0468, 0.1005, 0.7837], ["O", 0.896, 0.8576, 0.4692]]}, "definitions": "The barrier for holes is the channel's valence edge less the insulator's, and that for electrons is the insulator's conduction edge less the channel's. By our own rule, the glass's valence edge passes over one filled level for every 20 anions, which in oxides usually puts it 0.2 to 0.7 eV under the highest, and with nitrogen can put it further. Its conduction edge passes over up to as many empty levels that are spread over fewer than ten atoms.", "run_times": ["r²SCAN and HSE06 on the channel's crystal in our DFT code (8 atoms): 26 s on 16 vCPUs (Intel Xeon).", "melt, quench and vibrations of the glass with PET-MAD, 6 runs (97 atoms): 1,879 to 2,250 s each on 4 vCPUs (AMD EPYC).", "r²SCAN relaxation of the glass in our DFT code, 6 runs (97 atoms): 173 to 703 s each on 16 vCPUs (AMD EPYC, Intel Xeon).", "levels of the glass in our DFT code, once with HSE06 and twice with dielectric-dependent PBE0, 6 runs (97 atoms): 333 to 604 s each on 16 vCPUs (AMD EPYC, Intel Xeon).", "melt and quench of the insulator on the channel with PET-MAD, 10 runs (206 atoms): 610 to 1,361 s each on 16 vCPUs (AMD EPYC, Intel Xeon).", "r²SCAN relaxation of the stack in our DFT code, 10 runs (206 atoms): 108 to 356 s each on 16 vCPUs (AMD EPYC, Intel Xeon)."]}